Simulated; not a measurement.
{"formula": "Li3PaHf2Se6", "space_group": "C2/m", "property": "band gap", "method": {"name": "HSE06, without phonons or spin–orbit coupling", "program": "dft", "known_error": "In our tests HSE06 left no gap in two magnets that are measured to have one of about 1 eV or more."}, "notes": ["The calculation keeps the crystal's symmetry, so it could miss a gap that needs orbitals or charges to order, or atoms to pair.", "The remaining notes are on the crystal's structure and ground state.", "Few compounds of Pa have been made, so a missing competing phase is likelier than usual.", "A partly filled 5f shell has several states in r²SCAN, and a calculation can end in one that is up to 0.1 eV per atom above the lowest, with another gap and another ranking of the magnetic orders. In our tests, r²SCAN's volumes for metals with moments on uranium, plutonium or americium ran from 6% too small to 15% too large.", "The ground state's moments on protactinium are the spins alone, without the orbital moments that spin–orbit coupling brings. The real moments on protactinium, and their order, may be quite different, and in many such metals they vanish.", "DFT can miss strong correlation in the 5f bands of protactinium, so the real states at the Fermi level may be quite different.", "r²SCAN can give a metal moments that are too large, or that the real one lacks, and can choose the wrong order."], "values": {"band_gap_eV": 0.0}, "structure": {"cell": {"a": 6.629, "b": 11.482, "c": 7.008, "beta": 108.24}, "sites": [["Li", "2a", 0, 0, 0], ["Li", "4g", 0, 0.3315, 0], ["Pa", "2d", 0, 0.5, 0.5], ["Hf", "4h", 0, 0.1552, 0.5], ["Se", "4i", 0.2414, 0, 0.7622], ["Se", "8j", 0.2445, 0.1764, 0.2529]], "relaxed_in": "r²SCAN", "starting_structure": "a calculated one from the Alexandria database"}, "ground_state": {"method": "r²SCAN", "program": "dft", "energy_above_hull_meV_per_atom": 49, "band_gap_eV": 0.0, "band_gap_with_spin_orbit_eV": 0.0, "magnetic_order": "antiferromagnetic"}, "notes_on_the_results": {"notes": ["The remaining notes are on the crystal's structure and ground state.", "Against the structure on which the magnetic orders were first compared, the lowest one's relaxation shifts atoms by up to 0.12 Å."]}, "run_times": {"this_property": ["HSE06 single point with band energies, 2 runs (24 atoms, 32 k-points, bands at 6 k-points, spin-polarised): 37 to 46 min each on 32 vCPUs (Intel Xeon).", "PBEsol+U single point, 3 runs (24 atoms, 8 k-points, spin-polarised): 44 s to 4.5 min each on 4 vCPUs (Intel Xeon), summing to 6.2 min.", "PBEsol+U single point (24 atoms, 8 k-points, spin-polarised): 2.1 min on 16 vCPUs (Intel Xeon).", "PBEsol+U search for the lowest filling of the orbitals (24 atoms, 8 k-points, spin-polarised, light settings): 13 min on 4 vCPUs (Intel Xeon).", "Together these used 46 vCPU-hours."]}}